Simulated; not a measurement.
{"material": "NbGe₂ on ZnO(10-10)", "family": "contacts to zinc oxide and gallium oxide", "design": {"semiconductor": "ZnO", "face": "(10-10)", "contact": "NbGe2"}, "name": "NbGe₂ on ZnO(10-10)", "semiconductor": "ZnO", "semiconductor_face": "(10-10)", "contact": "NbGe2", "contact_structure": "CrSi₂ type", "contact_space_group": "P6_222", "spin": "none, so any magnetic order is left out", "terminating_element": null, "segregated_element": null, "method": "Periodic cells of alternating semiconductor and contact, each with two interfaces and its own orientation of the contact, which takes the strain. The learned potential PET-MAD chose each cell's endings and arrangement. Our DFT code then relaxed all but the semiconductor's middle in r²SCAN (PAW, 480 eV). A barrier joins r²SCAN's Fermi level to the bulk's HSE06 band edges through the electrostatic potential in that middle, with spin–orbit coupling in the valence edge. It and the interface energy are means of the cell's two interfaces. The interface energy is against the bulk semiconductor and the strained contact, whose strain energy is the learned potential's, at the chemical potentials given, which are in the middle of any range that is left free, and against the pure element for any added atoms. That with no reservoir has each cell at the potentials that favour it least, of those that the two crystals allow. A relaxation has settled once its forces are under 0.12 eV/Å and the next step promises under 0.03 eV, or once they are under 0.35 eV/Å and two steps have gained under 0.03 eV.", "check_against_measurements": {"summary": "This method failed its comparison with measurements on such contacts. Against published electron barriers of 28 contacts on ZnO and β-Ga₂O₃, it was 0.57 eV off (root mean square), and 0.28 eV too low on average. The difference between two contacts was 0.75 eV off, which is worse than the 0.25 eV of predicting none, as it makes barriers vary with the metal far more than measured ones do. Compounds and interface energies are unchecked. That comparison came before the search was made to favour stoichiometric faces, and a rerun of most of its cases was still worse than predicting none. The calculated gaps of ZnO and β-Ga₂O₃ are only 2.50 and 4.19 eV, against a measured 3.35 (as quoted in Allen's thesis, University of Canterbury, 2008) and 4.88 (as quoted by Mock et al., Physical Review B 96, 245205, 2017), so hole barriers are probably too low. So these values are this method's, and aren't known to be a real contact's.", "properties": {}}, "notes": ["with one cell, the barrier is that of the arrangement found, and another search could give a different one", "every interface is clean and at 0 K; the search lets the outer 3 to 4 Å of each crystal mix, which for a reactive metal can take up most or all of the contact, as that may be only 11 Å thick", "the search is short and can miss the lowest arrangement, and the barriers have no image lowering or band bending", "the k-mesh is shifted to leave out the zone's centre, so states at a band's very edge aren't sampled; a negative barrier means that the Fermi level lies in the band, and its size is rough", "VASP supplied the band edges' small steps from the k-mesh to the true extrema, and the spin–orbit shift", "in choosing the cells, any more or less O than a stoichiometric face has was priced at whichever end of the semiconductor's range of chemical potentials favours it least"], "caution": "Some of these results are doubtful; see the notes after them.", "electron_barrier_eV": -0.02, "hole_barrier_eV": 2.51, "hse06_band_gap_eV": 2.5, "interface_energy_J_per_m2": 0.86, "interface_energy_with_no_reservoir_J_per_m2": 1.48, "values_are": "means over the cells", "cells_without_a_result": 0, "barrier_standard_error_eV": 0.27, "barrier_standard_error_is": "from the 0.27 eV by which such a contact's cells usually scatter", "chemical_potentials_against_the_elements_eV": {"Zn": -1.64, "O": -1.64, "Nb": -0.49, "Ge": -0.25}, "cells": [{"contact_face": "(10-10)", "contact_strains_percent": [5.0, -4.4], "area_angstrom2": 33.8, "formula": "Ge18Nb11O37Zn36", "electron_barrier_eV": -0.02, "hole_barrier_eV": 2.51, "interface_energy_J_per_m2": 0.86, "k_mesh": [6, 4, 1], "largest_force_eV_per_angstrom": 0.118, "relaxation_settled": true, "thickest_mixed_layer_angstrom": 0.0, "contact_atoms": 29, "contact_atoms_over_3.6_angstrom_from_the_semiconductors": 19, "structure_from_the_learned_potential": {"lattice_angstrom": [[0.0, 5.226, 0.0], [-6.478, 0.0, 0.0], [-1.823, -0.583, 40.45]], "species": ["Ge", "Nb", "Nb", "Ge", "Ge", "Ge", "Nb", "O", "O", "Zn", "O", "Zn", "Zn", "O", "Zn", "O", "O", "O", "Zn", "Zn", "Zn", "O", "Zn", "O", "O", "O", "Zn", "Zn", "Zn", "O", "Zn", "O", "Zn", "O", "Zn", "O", "Zn", "O", "Zn", "O", "Zn", "O", "Zn", "O", "Zn", "O", "Zn", "O", "Zn", "O", "Zn", "O", "Zn", "O", "Zn", "O", "Zn", "O", "Zn", "O", "Zn", "Zn", "O", "O", "O", "Zn", "O", "Zn", "Zn", "Zn", "O", "O", "O", "Zn", "Zn", "O", "O", "Zn", "Zn", "O", "Nb", "Nb", "Ge", "Ge", "Ge", "Nb", "Nb", "Ge", "Ge", "Ge", "Nb", "Ge", "Ge", "Ge", "Nb", "Nb", "Ge", "Ge", "Ge", "Nb", "Ge", "Ge"], "cartesian_positions_angstrom": [[-5.704, 4.552, -16.392], [-1.396, 3.256, -15.77], [-3.525, 0.618, -15.751], [-5.714, 1.935, -15.008], [-1.504, 0.468, -14.078], [-3.461, 3.283, -14.105], [-5.622, 4.706, -13.456], [-6.424, 3.351, -12.455], [-1.639, 0.721, -12.238], [-1.793, 2.676, -12.113], [-4.933, 0.58, -12.07], [-4.609, 2.486, -11.951], [-1.624, 5.205, -10.377], [-1.672, 3.23, -10.25], [-4.86, 5.134, -10.164], [-4.803, 3.169, -10.167], [-0.032, 0.589, -9.379], [-3.215, 0.579, -9.362], [-0.031, 2.573, -9.347], [-3.197, 2.55, -9.219], [-0.015, 5.205, -7.476], [-0.005, 3.222, -7.494], [-3.23, 5.207, -7.451], [-3.232, 3.231, -7.413], [-4.867, 0.616, -6.563], [-1.615, 0.623, -6.542], [-4.876, 2.598, -6.522], [-1.599, 2.601, -6.506], [-4.859, 0.006, -4.667], [-4.861, 3.25, -4.676], [-1.619, 0.006, -4.656], [-1.617, 3.253, -4.665], [0.0, 2.62, -3.74], [0.0, 0.64, -3.74], [-3.239, 2.62, -3.74], [-3.239, 0.64, -3.74], [-3.239, 0.008, -1.87], [-3.239, 3.253, -1.87], [0.0, 0.008, -1.87], [0.0, 3.253, -1.87], [-4.858, 2.62, -0.935], [-4.858, 0.64, -0.935], [-1.619, 2.62, -0.935], [-1.619, 0.64, -0.935], [-1.619, 0.008, 0.935], [-1.619, 3.253, 0.935], [-4.858, 0.008, 0.935], [-4.858, 3.253, 0.935], [-3.239, 2.62, 1.87], [-3.239, 0.64, 1.87], [0.0, 2.62, 1.87], [0.0, 0.64, 1.87], [0.0, 0.008, 3.74], [0.0, 3.253, 3.74], [-3.239, 0.008, 3.74], [-3.239, 3.253, 3.74], [-1.618, 2.616, 4.654], [-1.621, 0.635, 4.68], [-4.859, 2.621, 4.659], [-4.858, 0.641, 4.671], [-4.85, 5.218, 6.514], [-1.632, 5.217, 6.532], [-1.606, 3.238, 6.537], [-4.853, 3.238, 6.55], [-6.474, 0.632, 7.446], [-3.224, 2.587, 7.436], [-3.248, 0.608, 7.487], [-6.474, 2.612, 7.462], [-6.436, 5.21, 9.27], [-3.292, 5.186, 9.345], [-3.169, 3.209, 9.315], [-0.005, 3.229, 9.381], [-1.623, 0.513, 10.212], [-4.814, 2.669, 10.225], [-1.612, 2.483, 10.247], [-4.877, 0.718, 10.267], [-4.417, 3.705, 11.871], [-1.186, 5.016, 11.961], [-5.309, 0.342, 12.188], [-1.6, 2.917, 12.252], [-3.208, 3.607, 13.32], [-1.066, 1.526, 13.911], [-3.602, 0.931, 14.067], [-5.403, 2.745, 14.64], [-1.1, 4.151, 15.202], [-5.333, 0.142, 16.039], [-3.173, 2.666, 16.169], [-1.012, 1.398, 16.709], [-3.149, 0.061, 17.39], [-5.38, 2.699, 17.498], [-1.046, 3.997, 18.21], [-5.33, 5.338, 18.873], [-3.196, 2.67, 18.945], [-1.035, 1.359, 19.667], [-3.191, 5.285, 20.389], [-5.37, 2.676, 20.406], [-1.039, 3.985, 21.108], [-3.196, 2.699, 21.871], [-5.355, 5.252, 21.87], [-1.039, 1.364, 22.542], [-5.388, 2.686, 23.284], [-3.17, 5.277, 23.306]]}, "structure_relaxed_in_r2scan": {"lattice_angstrom": [[0.0, 5.226, 0.0], [-6.478, 0.0, 0.0], [-1.872, -0.498, 40.339]], "species": ["Ge", "Nb", "Nb", "Ge", "Ge", "Ge", "Nb", "O", "O", "Zn", "O", "Zn", "Zn", "O", "Zn", "O", "O", "O", "Zn", "Zn", "Zn", "O", "Zn", "O", "O", "O", "Zn", "Zn", "Zn", "O", "Zn", "O", "Zn", "O", "Zn", "O", "Zn", "O", "Zn", "O", "Zn", "O", "Zn", "O", "Zn", "O", "Zn", "O", "Zn", "O", "Zn", "O", "Zn", "O", "Zn", "O", "Zn", "O", "Zn", "O", "Zn", "Zn", "O", "O", "O", "Zn", "O", "Zn", "Zn", "Zn", "O", "O", "O", "Zn", "Zn", "O", "O", "Zn", "Zn", "O", "Nb", "Nb", "Ge", "Ge", "Ge", "Nb", "Nb", "Ge", "Ge", "Ge", "Nb", "Ge", "Ge", "Ge", "Nb", "Nb", "Ge", "Ge", "Ge", "Nb", "Ge", "Ge"], "cartesian_positions_angstrom": [[-5.703, 4.509, -16.433], [-1.377, 3.24, -15.672], [-3.531, 0.567, -15.709], [-5.7, 1.886, -15.04], [-1.522, 0.488, -14.065], [-3.452, 3.354, -14.063], [-5.592, 4.758, -13.456], [-6.443, 3.388, -12.481], [-1.609, 0.78, -12.227], [-1.804, 2.73, -12.144], [-4.93, 0.623, -12.05], [-4.663, 2.529, -11.984], [-1.616, 5.238, -10.412], [-1.674, 3.265, -10.252], [-4.855, 5.171, -10.178], [-4.816, 3.204, -10.162], [-0.033, 0.619, -9.368], [-3.205, 0.607, -9.354], [-0.04, 2.602, -9.368], [-3.202, 2.579, -9.243], [-0.017, 5.219, -7.493], [-0.01, 3.237, -7.487], [-3.226, 5.219, -7.472], [-3.234, 3.244, -7.41], [-4.865, 0.625, -6.56], [-1.616, 0.632, -6.535], [-4.878, 2.608, -6.536], [-1.603, 2.61, -6.516], [-4.859, 0.007, -4.681], [-4.861, 3.251, -4.67], [-1.619, 0.006, -4.666], [-1.617, 3.254, -4.658], [0.0, 2.62, -3.74], [0.0, 0.64, -3.74], [-3.239, 2.62, -3.74], [-3.239, 0.64, -3.74], [-3.239, 0.008, -1.87], [-3.239, 3.253, -1.87], [0.0, 0.008, -1.87], [0.0, 3.253, -1.87], [-4.858, 2.62, -0.935], [-4.858, 0.64, -0.935], [-1.619, 2.62, -0.935], [-1.619, 0.64, -0.935], [-1.619, 0.008, 0.935], [-1.619, 3.253, 0.935], [-4.858, 0.008, 0.935], [-4.858, 3.253, 0.935], [-3.239, 2.62, 1.87], [-3.239, 0.64, 1.87], [0.0, 2.62, 1.87], [0.0, 0.64, 1.87], [0.0, 0.008, 3.74], [0.0, 3.253, 3.74], [-3.239, 0.008, 3.74], [-3.239, 3.253, 3.74], [-1.618, 2.614, 4.671], [-1.62, 0.633, 4.677], [-4.859, 2.619, 4.67], [-4.857, 0.64, 4.661], [-4.835, 5.218, 6.518], [-1.616, 5.218, 6.549], [-1.596, 3.236, 6.543], [-4.84, 3.238, 6.544], [-6.452, 0.63, 7.442], [-3.218, 2.588, 7.463], [-3.238, 0.61, 7.48], [-6.456, 2.61, 7.482], [-6.39, 5.218, 9.289], [-3.276, 5.19, 9.365], [-3.171, 3.212, 9.326], [0.035, 3.233, 9.37], [-1.591, 0.524, 10.162], [-4.801, 2.67, 10.299], [-1.589, 2.485, 10.24], [-4.844, 0.715, 10.298], [-4.452, 3.662, 11.965], [-1.164, 4.99, 11.926], [-5.286, 0.344, 12.256], [-1.537, 2.942, 12.183], [-3.125, 3.677, 13.319], [-1.093, 1.557, 13.833], [-3.53, 0.874, 14.22], [-5.437, 2.74, 14.701], [-1.126, 4.171, 15.174], [-5.398, 0.154, 16.031], [-3.212, 2.732, 16.143], [-1.071, 1.43, 16.731], [-3.206, 0.122, 17.418], [-5.413, 2.636, 17.534], [-1.081, 4.012, 18.148], [-5.385, 5.368, 18.844], [-3.223, 2.657, 18.915], [-1.062, 1.381, 19.623], [-3.232, 5.298, 20.332], [-5.399, 2.708, 20.365], [-1.075, 4.011, 21.062], [-3.228, 2.736, 21.851], [-5.388, 5.248, 21.838], [-1.066, 1.38, 22.49], [-5.413, 2.762, 23.204], [-3.212, 5.276, 23.232]]}}], "notes_on_the_results": {"notes": ["at electron barriers under 0.37 eV the Fermi level is inside r²SCAN's own conduction band, whose electrons may hold the barrier up", "the search could add or remove atoms at the chemical potentials given, as if from a reservoir, and the interface energy includes what that gained; had the two crystals been their only source, with pure elements left over, the same cells would give 1.48 J/m², or less if those elements reacted in turn"]}, "run_times": ["structure search with the learned potential PET-MAD (102 atoms): 551 s on 16 vCPUs (AMD EPYC).", "r²SCAN relaxation in our DFT code (102 atoms): 180 s on 16 vCPUs (AMD EPYC).", "r²SCAN single point in our DFT code (102 atoms): 373 s on 16 vCPUs (AMD EPYC)."]}